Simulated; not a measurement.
{"formula": "CdZn3Se4", "space_group": "P-43m", "property": "thermal expansion", "method": {"name": "the quasi-harmonic approximation to first order (Grüneisen's relation), by finite displacements in r²SCAN", "program": "The DFT code for the forces and stresses, with our own scripts for the phonons and their sums", "known_error": "In our test of r²SCAN on 31 insulators without moments, mostly simple and all bonded in three dimensions, the mean coefficient near 300 K was typically 9% from the measured one, and nine in ten were within 20%."}, "notes": ["The phonons are frozen waves at 5 special wavevectors, in supercells of up to 32 atoms, with the crystal pulled and pushed by up to 0.8%.", "The modes and the stiffness are kept as at 0 K, so above 300 K a real crystal's coefficient usually rises further than these do.", "The full quasi-harmonic approximation, which lets the crystal soften as it swells and here, as a simplification, takes each frequency as a straight line in the strain, tends to overshoot in insulators.", "The listed modes are at the volume of 0 K, and their Grüneisen parameters are for pressure from all sides. A single mode's is less sure than a group's, above all at a low frequency.", "Left out are defects, melting and other changes of phase, and any anharmonicity beyond the modes' shift with strain.", "A mean coefficient is over the directions, and at one temperature unless a range is named. The bulk moduli are Reuss's bound. Those at 0 and 300 K are the static lattice's at those temperatures' volumes, so they have only the softening that comes from swelling. The modes are grouped by frequency, and their Grüneisen parameters are weighted by heat capacity. Those, the thermal pressures and any compliances are at the volume of 0 K with zero-point motion, and the mean coefficient is the thermal pressure over three times the modulus there.", "Wavevectors q are in the reciprocal axes of the conventional cell.", "The remaining notes are on the crystal's structure and ground state.", "The gap in r²SCAN is typically 20 to 30% too narrow, by our tests."], "caution": "The crystal's structure or ground state is in some doubt; see the notes after the results.", "values": {"mean_linear_expansion_at_300_K_1e-6_per_K": 7.5, "mean_linear_expansion_by_temperature_1e-6_per_K": {"100 K": 3.9, "200 K": 6.8, "300 K": 7.5, "400 K": 7.8, "500 K": 7.9, "700 K": 8.1, "1000 K": 8.1, "1300 K": 8.2}, "mean_linear_expansion_from_300_to_1000_K_1e-6_per_K": 8.0, "fully_quasi_harmonic_expansion_at_300_K_1e-6_per_K": 7.8, "mean_gruneisen_parameter_at_300_K": 0.84, "mean_frequency_by_third_of_the_modes_cm-1": {"lowest": 62, "middle": 164, "highest": 206}, "gruneisen_parameter_by_third_of_the_modes": {"lowest": -0.5, "middle": 1.4, "highest": 1.8}, "part_of_mean_expansion_by_third_of_the_modes_1e-6_per_K": {"lowest": -1.6, "middle": 4.0, "highest": 5.1}, "thermal_pressure_at_300_K_MPa_per_K": 1.4, "zero_point_swelling_percent_of_volume": 0.38, "volume_at_300_K_Å3_per_atom": 24.37, "density_at_300_K_g_per_cm3": 5.32, "static_bulk_modulus_GPa": 61, "bulk_modulus_at_0_K_GPa": 60, "bulk_modulus_at_300_K_GPa": 60, "heat_capacity_at_constant_pressure_at_300_K_J_per_K_mol_atoms": 23.9, "specific_heat_at_300_K_J_per_g_K": 0.307, "calculated_wavevectors": [{"at": "q = (1/4, 0, 0)", "percent_of_zone": 12.5, "modes_as_cm-1_and_gruneisen_parameter": [[33, -0.3], [33, -0.3], [54, 1.1], [60, -1.1], [60, -1.1], [64, -0.5], [75, -0.7], [77, -0.7], [77, -0.7], [151, 1.3], [173, 1.22], [173, 1.22], [178, 1.49], [182, 1.35], [191, 1.71], [191, 1.71], [194, 2.15], [194, 2.15], [201, 2.04], [205, 2.04], [205, 2.04], [207, 1.3], [214, 1.58], [234, 1.24]]}, {"at": "q = (1/4, 1/4, 0)", "percent_of_zone": 25.0, "modes_as_cm-1_and_gruneisen_parameter": [[32, -0.8], [46, -0.2], [59, -1.1], [64, -0.4], [66, -0.4], [71, -0.7], [78, -0.6], [81, 0.6], [88, 0.1], [145, 1.2], [151, 1.2], [166, 1.2], [182, 1.43], [188, 1.65], [191, 1.73], [193, 2.15], [193, 1.97], [197, 2.01], [199, 1.68], [200, 1.91], [210, 1.49], [212, 1.69], [213, 1.87], [230, 1.29]]}, {"at": "q = (1/2, 1/4, 0)", "percent_of_zone": 25.0, "modes_as_cm-1_and_gruneisen_parameter": [[51, -0.6], [51, -0.8], [63, -0.3], [66, -0.5], [66, -0.1], [71, -0.5], [84, -0.2], [88, -0.1], [113, 1.1], [118, 1.2], [150, 1.2], [155, 1.2], [184, 1.48], [186, 1.51], [190, 1.97], [191, 1.87], [192, 1.9], [196, 1.98], [197, 2.05], [204, 2.04], [211, 1.83], [212, 1.43], [221, 1.58], [224, 1.31]]}, {"at": "q = (1/2, 1/4, 1/4)", "percent_of_zone": 25.0, "modes_as_cm-1_and_gruneisen_parameter": [[46, -1.3], [52, -0.7], [56, -0.8], [60, -0.1], [64, -0.4], [66, -0.8], [74, -0.2], [84, -0.1], [127, 0.9], [131, 1.0], [146, 1.1], [156, 1.0], [188, 1.51], [190, 1.72], [191, 1.89], [192, 1.94], [193, 1.86], [196, 1.85], [197, 2.07], [201, 1.95], [210, 1.44], [211, 1.91], [216, 1.63], [219, 1.41]]}, {"at": "q = (1/2, 1/2, 1/4)", "percent_of_zone": 12.5, "modes_as_cm-1_and_gruneisen_parameter": [[48, -1.2], [48, -1.2], [55, -1.3], [56, -1.1], [58, -0.3], [68, -0.5], [68, -0.5], [68, -0.3], [142, 0.9], [143, 0.8], [143, 0.8], [156, 1.0], [190, 1.77], [190, 1.77], [191, 2.11], [192, 1.82], [195, 1.84], [195, 1.84], [202, 2.15], [204, 1.59], [207, 1.64], [207, 1.64], [208, 1.69], [216, 1.67]]}]}, "structure": {"cell": {"a": 5.783}, "sites": [["Cd", "1a", 0, 0, 0], ["Zn", "3c", 0, 0.5, 0.5], ["Se", "4e", 0.2615, 0.2615, 0.2615]], "relaxed_in": "r²SCAN", "starting_structure": "a calculated one from the Materials Project"}, "ground_state": {"method": "r²SCAN", "program": "dft", "energy_above_hull_meV_per_atom": 14, "magnetic_order": "none"}, "notes_on_the_results": {"notes": ["As a check, a set that samples the zone more coarsely (2 special wavevectors, in supercells of up to 32 atoms) gives a mean coefficient of 7.5 × 10⁻⁶/K and a mean Grüneisen parameter of 0.84, both at 300 K. Both sets were chosen by the learned potentials PET-OMAD and PET-MAD, which give 6.7 and 7.8 × 10⁻⁶/K for the mean coefficient at 300 K, on structures that the potentials relaxed and DFT didn't.", "In the coarser set of wavevectors, the Grüneisen parameters of the groups of modes differ by up to 0.02, and their mean frequencies by up to 1%.", "Modes with a negative Grüneisen parameter cancel 19% of what the rest adds to the mean coefficient. In the coarser set that share is 19%.", "In DFT the crystal has no imaginary mode at the wavevectors that were calculated for these numbers, near the volume that zero-point motion gives it. It is stable throughout the zone in the learned potentials PET-OMAD, PET-MAD and PET-OMat, on structures that the potentials relaxed and DFT didn't.", "A separate calculation of its harmonic spectrum, by frozen waves, found no imaginary mode at its own wavevectors.", "The remaining notes are on the crystal's structure and ground state.", "Learned potentials relaxed some other structures of this formula and put them higher, and DFT didn't calculate them, so one may still be lower."]}, "run_times": {"this_property": ["The learned potential PET-OMAD, relaxation, and quasi-harmonic phonons in supercells (8-atom unit cell): 30 s on 4 vCPUs (AMD EPYC).", "The learned potential PET-MAD, relaxation, and quasi-harmonic phonons in supercells (8-atom unit cell): 87 s on 4 vCPUs (AMD EPYC).", "The learned potential PET-OMat, relaxation, and quasi-harmonic phonons in supercells (8-atom unit cell): 48 s on 4 vCPUs (AMD EPYC).", "r²SCAN single point, 8 runs (8 atoms, 108 k-points): 6 to 9 s each on 4 vCPUs (AMD EPYC), summing to 59 s.", "r²SCAN single point, 56 runs (32 atoms): from 24 s (32 k-points) to 2.0 min (48 k-points, 527 eV cutoff) on 16 vCPUs, summing to 35 min.", "Together these used 9.6 vCPU-hours."]}}